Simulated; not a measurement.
{"formula": "CsLi6BiO6", "space_group": "R-3m", "property": "orbital make-up of the electronic states", "method": {"name": "r²SCAN, with Löwdin's projections of the states", "program": "our DFT code", "known_error": "In our tests on 61 crystals, our DFT code and VASP agreed within 0.05 eV on a centre and 1 point on a share nine times in ten, but another choice of orbitals often changes a share by 10 to 60% of itself, and typically moves a centre by 0.1 eV, or by 0.3 for an early metal's d and 0.7 for a metal's p."}, "notes": ["Our DFT code projects the states on free atoms' orbitals, made orthogonal by Löwdin's method, and our own script averages over energy, so counts and shares are approximate.", "A shell's centre is the mean energy of the middle 80% of its filled states, over all its element's atoms, and its marks are the means around their 10% and 90% points. Its count includes its share of the bonds, so a formally empty shell has one too.", "What a shell has below the lowest energy that is counted, as in the 2s bands of N, O and F, is left out, so its count can be short.", "Energies are from the valence-band top, and states are counted down to −12 eV, or −17 for Cs 5p and Bi 6s. A shell may have gaps between its marks, so its centre is a mean and needn't be a level. Weight in a distant band can pull a mark far out, and the centre too.", "The shares of the highest filled and the lowest empty state are means over any states that are degenerate with them. Those within 0.3 eV can differ, since a flatter band nearby can outweigh that state.", "The rest of the states lies in shells that aren't named, such as most elements' outer s, or in no orbital, as between the atoms. Most metals' empty p shells aren't projected on, so their neighbours' counts and shares take in part of that weight.", "The empty d shell of Cs isn't projected on, so the other atoms' shares take in part of that weight.", "These states are calculated without spin–orbit coupling, which would split Bi 6p and Cs 5p.", "The remaining notes are on the crystal's structure and ground state.", "The gap in r²SCAN is typically 20 to 30% too narrow, by our tests."], "structure": {"cell": {"a": 8.535, "c": 7.417}, "sites": [["Cs", "3a", 0, 0, 0], ["Li", "18g", 0.3434, 0, 0.5], ["Bi", "3b", 0, 0, 0.5], ["O", "18h", 0.1232, 0.8768, 0.652]], "relaxed_in": "r²SCAN", "starting_structure": "a calculated one, made by putting other elements into a structure from the Materials Project or the Crystallography Open Database and relaxing it with the learned potential PET-OMat"}, "values": {"filled_shells": {"Cs 5p": {"electrons_per_atom": 5.9, "centre_eV": -7.03, "lower_mark_eV": -7.3, "upper_mark_eV": -5.5}, "Bi 6s": {"electrons_per_atom": 1.0, "centre_eV": -8.21, "lower_mark_eV": -8.4, "upper_mark_eV": -7.4}, "Bi 6p": {"electrons_per_atom": 1.2, "centre_eV": -3.28, "lower_mark_eV": -3.9, "upper_mark_eV": -2.7}, "O 2p": {"electrons_per_atom": 5.3, "centre_eV": -1.32, "lower_mark_eV": -3.4, "upper_mark_eV": -0.4}}, "shares_within_0.3_eV_of_the_valence_band_top_percent": {"O 2p": 97, "the rest": 2}, "shares_within_0.3_eV_of_the_conduction_band_bottom_percent": {"O 2p": 54, "Bi 6s": 24, "the rest": 22}, "shares_of_the_highest_filled_state_percent": {"O 2p": 99, "the rest": 1}, "shares_of_the_lowest_empty_state_percent": {"O 2p": 51, "Bi 6s": 23, "the rest": 25}}, "ground_state": {"method": "r²SCAN", "program": "our DFT code", "energy_above_hull_meV_per_atom": 0, "magnetic_order": "none"}, "notes_on_the_results": {"notes": ["The highest energy at which Cs 5p holds most of the states is −6.73 eV, and the next band begins 3.00 eV above that."]}, "run_times": {"this_property": ["Our DFT code, r²SCAN single point with density of states (14 atoms, 5×5×5 k-mesh, 11×11×11 k-mesh for the density of states): 17 s on 16 vCPUs (Intel Xeon)."]}}